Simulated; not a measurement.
{"formula": "Ti8Mo2Os", "space_group": "C2/m", "property": "relaxed structure and formation energy", "method": {"name": "r²SCAN", "program": "dft", "known_error": "On alloys and other crystals with few anions or none in our tests, it missed measured formation enthalpies by 0.05 eV per atom and volumes by 1.5% on average. Its competing phases and elements may have used any of our builds. Put on one zero, their energies agreed within 0.13 meV per atom in nine of ten, but about one magnetic run in fifty ended in another state."}, "notes": ["A learned potential took the relaxation's first steps, and DFT finished it. No distortion of lower symmetry was looked for, except any that an order of spins or orbitals brings, so the crystal may be unstable against one.", "The values with spin–orbit coupling rest on a further run, with no atom moved. All the others leave it out.", "The hull is built from a list of measured and predicted phases of these elements, in the same method. Most of those were relaxed by a learned potential and then loosely by DFT, which in a few left the potential's cell as it was.", "In our tests the cohesive energies of 22 transition metals missed by 0.4 eV per atom on average, and a compound carries its elements' errors in proportion.", "The states at the Fermi level are averaged over about 0.1 eV.", "A label such as Ti1 counts that element's sites, in the structure's order.", "The formation energy is relative to ω-Ti (lower in r²SCAN than its usual form), bcc Mo and hcp Os.", "Our list of phases has no other structure of this formula, so none was compared."], "values": {"formation_energy_eV_per_atom": -0.183, "energy_above_hull_meV_per_atom": 26, "cohesive_energy_eV_per_atom": 5.35, "band_gap_eV": 0.0, "states_at_fermi_level_per_eV_per_atom": 0.98, "unenhanced_sommerfeld_coefficient_mJ_per_K2_per_mol_of_atoms": 2.32, "density_g_per_cm3": 7.14, "volume_Å3_per_atom": 16.17, "magnetic_order": "none", "formation_energy_with_spin_orbit_eV_per_atom": -0.181, "band_gap_with_spin_orbit_eV": 0.0, "states_at_fermi_level_with_spin_orbit_per_eV_per_atom": 0.99, "dimensions_of_bonding": 3, "is_polar": false, "nearest_neighbours_Å": {"Ti–Mo": 2.48, "Ti–Os": 2.56}, "neighbours": {"Ti1": "2 Os at 2.56 and 3.26 Å, 9 Ti at 2.66 to 3.12 Å and 3 Mo (1 at 2.81 and 2 at 3.31 Å)", "Ti2": "4 Mo (1 at 2.54, 2 at 2.85 and 1 at 3.38 Å), 1 Os at 2.68 Å and 9 Ti at 2.83 to 3.22 Å", "Ti3": "4 Mo (1 at 2.48, 2 at 3.02 and 1 at 3.35 Å), 8 Ti at 2.68 to 3.08 Å and 2 Os at 3.33 Å", "Ti4": "2 Os at 2.75 Å, 1 Mo at 2.82 Å and 11 Ti at 2.82 to 3.15 Å", "Mo": "12 Ti at 2.48 to 3.38 Å and 2 Mo at 2.84 Å", "Os": "14 Ti (8 at 2.56 to 2.75 and 6 at 3.26 to 3.33 Å)"}, "lowest_mixture_of_other_formulas": [{"formula": "Ti2Mo", "space_group": "C2/m", "share_of_atoms": 0.545, "formation_energy_eV_per_atom": -0.087, "structure_is_by_analogy": true}, {"formula": "Ti5Os2", "space_group": "R-3m", "share_of_atoms": 0.318, "formation_energy_eV_per_atom": -0.506, "structure_is_by_analogy": true}, {"formula": "Ti", "share_of_atoms": 0.136}], "energy_above_that_mixture_meV_per_atom": 26}, "structure": {"cell": {"a": 14.939, "b": 4.569, "c": 5.215, "beta": 92.22}, "sites": [["Ti", "4i", 0.0852, 0, 0.4347], ["Ti", "4i", 0.177, 0, 0.9323], ["Ti", "4i", 0.3567, 0, 0.7675], ["Ti", "4i", 0.4546, 0, 0.2579], ["Mo", "4i", 0.2701, 0, 0.3511], ["Os", "2a", 0, 0, 0]], "relaxed_in": "r²SCAN", "before_relaxation": {"source": "a calculated one from the Alexandria database", "space_group": "C2/m", "cell": {"a": 14.954, "b": 4.571, "c": 5.229, "beta": 91.82}, "sites": [["Ti", "4i", 0.0857, 0, 0.4346], ["Ti", "4i", 0.1774, 0, 0.9296], ["Ti", "4i", 0.3575, 0, 0.7724], ["Ti", "4i", 0.4543, 0, 0.2587], ["Mo", "4i", 0.2705, 0, 0.3524], ["Os", "2a", 0, 0, 0]]}}, "notes_on_the_results": {"notes": ["The relaxed crystal is itself among the listed phases, one from Alexandria.", "No lower state came from starting with parallel or opposed spins. The first, coarse run had moments, which died in the relaxation."]}, "run_times": {"relaxation_and_ground_state": ["The learned potential PET-MAD, first guess at the structure, which DFT may not use (11 atoms): 15 s on 4 vCPUs (AMD EPYC).", "r²SCAN single point, 19 runs: from 11 s (11 atoms, 192 k-points, light settings) to 3.3 min (22 atoms, 96 k-points, spin-polarised, light settings) on 4 vCPUs, summing to 18 min.", "r²SCAN single point (22 atoms, 96 k-points, spin-polarised, light settings): 4 s on one H100 GPU.", "r²SCAN single point (22 atoms, 96 k-points, spin-polarised, light settings): 25 s on 16 vCPUs (AMD EPYC 9R45).", "r²SCAN relaxation (11 atoms, 216 k-points, spin-polarised, 8 steps): 3.7 min on 4 vCPUs (Intel Xeon Platinum 8488C).", "r²SCAN relaxation (11 atoms, 216 k-points, spin-polarised, 8 steps): 44 s on 16 vCPUs (AMD EPYC).", "r²SCAN single point with band energies (11 atoms, 240 k-points, bands at 356 k-points): 3 s on one H100 GPU.", "r²SCAN single point with density of states (11 atoms, 120 k-points, 960-point k-mesh for the density of states): 33 s on 4 vCPUs (Intel Xeon 6975P-C).", "r²SCAN+SOC single point with density of states (11 atoms, 120 k-points, 960-point k-mesh for the density of states): 85 s on 16 vCPUs (AMD EPYC).", "Together these used 2.2 vCPU-hours and 7 s of an H100."]}}